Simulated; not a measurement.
{"formula": "LiMnPO4", "space_group": "Pnma", "property": "altermagnetism and spin splitting", "method": {"name": "r²SCAN+U (U = 1.7 eV on Mn)", "program": "dft", "known_error": "Its classing of a given order agreed with a second analysis for all 137 antiferromagnets in our tests, so it is as sure as the calculated order and structure."}, "notes": ["In the calculated order, spins are opposed in all of the Mn–Mn pairs at 3.91 Å and in none at 4.73 Å. The real crystal's pattern can be another.", "The remaining notes are on the crystal's structure and ground state.", "In our tests on oxides of divalent Mn or Ni, the gap in r²SCAN with a U was mostly too narrow, by up to 1.8 eV.", "r²SCAN+U can choose the wrong magnetic order, or give one to a crystal that really has none."], "values": {"is_altermagnet": false, "largest_spin_moment_within_a_sphere_μB": 4.24, "best_other_order_less_best_altermagnet_meV_per_magnetic_atom": -1.9}, "measured": ["Measured: ordered moment 4.29 μB (olivine, for Mn).", "Measured: ordered moment 5.2 μB (olivine, for Mn, neutron diffraction)."], "structure": {"cell": {"a": 10.44, "b": 6.105, "c": 4.728}, "sites": [["Li", "4a", 0, 0, 0], ["Mn", "4c", 0.2192, 0.25, 0.47], ["P", "4c", 0.4091, 0.25, 0.9087], ["O", "4c", 0.046, 0.25, 0.7141], ["O", "4c", 0.4054, 0.25, 0.2311], ["O", "8d", 0.1603, 0.549, 0.2762]], "relaxed_in": "r²SCAN+U (U = 1.7 eV on Mn)", "starting_structure": "a measured one from the Crystallography Open Database"}, "ground_state": {"method": "r²SCAN+U", "program": "dft", "energy_above_hull_meV_per_atom": 0, "magnetic_order": "antiferromagnetic"}, "notes_on_the_results": {"notes": ["It isn't an altermagnet, since an inversion takes one spin's atoms to the other's, which makes the two spins' bands the same at every k-point. Of the orders that were searched, the best altermagnet lies 1.9 meV per Mn higher. That compares the best order of each sort on the structure and k-points of the search's rougher runs, and so leaves out what each gains by relaxing."]}}